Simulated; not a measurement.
{"formula": "KMoO(PO4)Cl", "space_group": "P4/nmm", "property": "refractive index and optical absorption", "method": {"name": "r²SCAN+U by independent particles, moved to HSE06's gap, without excitons, local fields, phonons or spin–orbit coupling", "program": "dft", "known_error": "We have no test on magnets, and in our tests on 54 other crystals with direct gaps over 1.2 eV, it missed the refractive index measured below the gap by 3% on average."}, "notes": ["In a magnet one shift for all transitions is crude, and those within an ion's own shell, which colour many such crystals, are missing.", "The onsets share the error of HSE06's gap. In our one test on a magnet of a 4d or 5d metal HSE06's gap was about 2 eV wider than the measured one, and in 44 magnetic insulators of 3d metals it missed by 0.7 eV on average.", "The remaining notes are on the crystal's structure and ground state.", "The gap in r²SCAN+U may be too narrow, but a U on Mo or W can also open a gap in a crystal that is really a metal.", "r²SCAN+U can choose the wrong magnetic order, or give one to a crystal that really has none.", "A U can give moments to a compound with one d electron that really has none, as it does the metal SrVO₃, and VO₂, whose ions really pair."], "caution": "Some of these results are doubtful; see the notes after them.", "structure": {"origin_choice": 2, "cell": {"a": 6.464, "c": 7.342}, "sites": [["K", "2a", 0.75, 0.25, 0], ["Mo", "2c", 0.25, 0.25, 0.4073], ["P", "2b", 0.75, 0.25, 0.5], ["O", "2c", 0.25, 0.25, 0.6332], ["O", "8i", 0.25, 0.5625, 0.3716], ["Cl", "2c", 0.25, 0.25, 0.0518]], "relaxed_in": "r²SCAN+U (U = 2.7 eV on Mo)", "starting_structure": "a calculated one from the Materials Project"}, "values": {"refractive_index_at_long_wavelengths": 1.77, "electronic_permittivity": 3.12, "refractive_index_at_589_nm": 1.81, "refractive_index_at_589_nm_by_polarisation": {"across c": 1.75, "along c": 1.92}, "birefringence_at_long_wavelengths": 0.157, "birefringence_at_589_nm": 0.17, "abbe_number": 23, "onset_of_direct_absorption_at_1_per_μm_eV": 2.95, "onset_above_band_gap_eV": 0.09, "onset_of_direct_absorption_at_10_per_μm_eV": 4.59, "direct_absorption_at_589_nm_per_μm": 0, "efficiency_of_an_ideal_solar_cell_0.5_μm_thick_by_direct_absorption_percent": 3.0}, "ground_state": {"method": "r²SCAN+U", "program": "dft", "energy_above_hull_meV_per_atom": 0, "magnetic_order": "antiferromagnetic"}, "notes_on_the_results": {"notes": ["Every transition is moved up by 0.51 eV, which makes the least direct gap 2.86 eV, as in HSE06. That is also its band gap.", "The transition across r²SCAN+U's least direct gap is forbidden or nearly so: its Kane energy 2|p|²/m is under 0.01 eV. No transition at that point up to 3.0 eV higher has a mean Kane energy of 1 eV.", "Some polarisation reaches 1 per μm at 2.93 eV, and at 4.19 eV all of them do, a spread of 1.26 eV. By axis, it is first reached at 2.94 eV across c and 4.17 eV along c. In between, the strongest absorption falls back to 0.02 per μm, at 3.44 eV.", "Up to 10 eV, the mean ε₂, smoothed, has peaks of 1.4 at 5.9 eV and 3.9 at 7.9 eV.", "Sunlight (AM1.5G) offers 2.7 mA/cm² above the band gap of 2.86 eV, of which a film 500 nm thick on a mirror, with no reflection at its front, absorbs 1.3. With only the radiative loss of a perfect absorber with that gap, a film's efficiency would be 3.0%.", "The order of its spins splits polarisations that the given structure makes alike, so the spread of the onsets is unsure, and the birefringence may owe something to that order."]}, "run_times": {"this_property": ["HSE06 single point with band energies (36 atoms, 16 k-points, bands at 5 k-points, spin-polarised): 70 s on 32 vCPUs (AMD EPYC).", "r²SCAN+U single point with independent-particle optics, 2 runs (36 atoms, 4×4×4 k-mesh, spin-polarised): 48 s (1 k-point for the optics, 74 empty bands) and 24 min (143 empty bands) on 16 vCPUs (AMD EPYC).", "Together these used 7.1 vCPU-hours."]}}